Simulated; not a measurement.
{"formula": "Pb2FeIrO8", "space_group": "Cmmm", "property": "electric field gradients and quadrupole couplings", "method": {"name": "r²SCAN", "program": "dft", "known_error": "These runs use the DFT code's usual PAW data, as the ground state did."}, "notes": ["The gradients are for atoms at rest. Vzz is the tensor's principal value of largest size. A coupling is the size of eQVzz/h, for the isotope's tabulated quadrupole moment Q (Stone, IAEA, INDC(NDS)-0833, 2021). A site's number counts its element's sites in the structure's order.", "Spin–orbit coupling is left out, which can move the gradients at and beside Pb and Ir. In our tests it moved some heavy elements' by next to nothing, and Bi's in Bi₂Se₃ by over half.", "We haven't compared a gradient at Pb with measurement, so the known error doesn't cover it.", "The gradients are those of the magnetic state, whose order, uneven filling of the orbitals or slight distortion can give a site a gradient or an asymmetry that the structure's symmetry forbids. Where it makes a site's atoms differ, the largest is given. An NQR line leaves out the hyperfine field of that order, which would split it.", "The gradient at Ir depends on how its open d shell is filled, which spin–orbit coupling, left out here, can change. In our tests on four salts of Fe with nearly degenerate d orbitals, the splittings were mostly 1.6 to 3 times too large.", "The remaining notes are on the crystal's structure and ground state.", "Without a U, r²SCAN can turn an insulating oxide or halide with moments into a metal.", "The magnetic orders were compared without spin–orbit coupling, which is strong on Ir, and can change which is lowest.", "r²SCAN can give a metal moments that are too large, or that the real one lacks, and can choose the wrong order."], "caution": "Some of these results are doubtful; see the notes after them.", "values": {"sites": {"Pb": {"Vzz_1e21_V_per_m2": 7.98, "asymmetry": 0.13}, "Fe": {"Vzz_1e21_V_per_m2": 8.73, "asymmetry": 0.82}, "Ir": {"Vzz_1e21_V_per_m2": 20.4, "asymmetry": 0.35, "Vzz_axis": "along a (towards a neighbouring O)", "isotope": "191Ir", "quadrupole_coupling_size_MHz": 402, "highest_NQR_line_MHz": 205}, "O1": {"Vzz_1e21_V_per_m2": -10.2, "asymmetry": 0.11, "isotope": "17O", "quadrupole_coupling_size_MHz": 6.33, "highest_NQR_line_MHz": 1.9}, "O2": {"Vzz_1e21_V_per_m2": -10.6, "asymmetry": 0.48, "isotope": "17O", "quadrupole_coupling_size_MHz": 6.55, "highest_NQR_line_MHz": 1.89}, "O3": {"Vzz_1e21_V_per_m2": -8.86, "asymmetry": 0.95, "isotope": "17O", "quadrupole_coupling_size_MHz": 5.48, "highest_NQR_line_MHz": 1.46}}}, "structure": {"cell": {"a": 6.69, "b": 6.76, "c": 6.555}, "sites": [["Pb", "4k", 0, 0, 0.2463], ["Fe", "2b", 0.5, 0, 0], ["Ir", "2c", 0.5, 0, 0.5], ["O", "4g", 0.2119, 0, 0], ["O", "4h", 0.2125, 0, 0.5], ["O", "8n", 0, 0.3218, 0.2595]], "relaxed_in": "r²SCAN", "starting_structure": "a calculated one from the Alexandria database"}, "ground_state": {"method": "r²SCAN", "program": "dft", "energy_above_hull_meV_per_atom": 96, "magnetic_order": "antiferromagnetic"}, "notes_on_the_results": {"notes": ["By Löwdin's projections in the DFT code, Ir's d orbitals hold 6.72 electrons, and dxy + dx²−y² − (dxz + dyz)/2 − dz² is +0.43, with z along the axis of Vzz. These counts move charge from anions to cations, so they compare only between sites with like neighbours, and to about 0.03 electron. A positive imbalance makes Vzz more positive, but uneven p orbitals, which aren't counted, often outweigh it.", "The gradient at Ir is less sure than the known error says.", "At Pb, Fe, O1, O2 and O3, a coarser mesh of k-points may change the gradient by up to a quarter, or by 0.04 × 10²¹ V/m² where it is small.", "Where the asymmetry is near 1, Vzz's sign and axis say little.", "The remaining notes are on the crystal's structure and ground state.", "In its magnetic order, a distortion shifts atoms by up to 0.01 Å, which is averaged out in the structure that is given.", "We don't give the band gap with spin–orbit coupling, which is in doubt."]}, "run_times": {"this_property": ["r²SCAN single point with electric field gradients (24 atoms, 630 k-points, spin-polarised): 2.8 min on 16 vCPUs (Intel Xeon).", "r²SCAN single point with electric field gradients on a coarser k-mesh as a check (24 atoms, 324 k-points, spin-polarised): 58 s on 16 vCPUs (Intel Xeon).", "r²SCAN single point (24 atoms, 324 k-points, spin-polarised): 1.8 min on 16 vCPUs (Intel Xeon).", "Together these used 88 vCPU-minutes."]}}